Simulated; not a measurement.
{"formula": "ScZr2Ru3", "space_group": "P4/mmm", "property": "surface energy and work function", "of": {"face": "(0 0 1)", "terminations": ["Sc, with Ru at 1.64 Å beneath it as cut", "Ru, with Zr at 1.56 Å beneath it as cut"]}, "method": {"name": "r²SCAN on a slab", "program": "dft", "known_error": "In our r²SCAN tests, work functions were 0.2 eV too low on average and up to 0.7 (37 faces of 16 crystals), and five elements' mean surface energies within 21% of measurement; compounds' are untested."}, "notes": ["The surface stress is rough: in our test on one face of a metal, it went from 0.8 to 1.9 N/m with the mesh and the thickness.", "The cut breaks 38.1 Sc–Ru (2.82 Å), 9.5 Ru–Ru (3.28 Å) and 9.5 Sc–Zr (3.20 Å) bonds per nm², for the two new faces together.", "The slab's two sides differ, so its energy and stress are their means, and any pair of numbers is in the order of the terminations.", "The slab is bare and stoichiometric. A learned potential (PET-OMat) chose its cut and starting positions, from which r²SCAN relaxed it, with its middle held. A reconstruction may have been missed, and no other thickness was tried."], "structure": {"cell": {"a": 3.242, "c": 9.71}, "sites": [["Sc", "1a", 0, 0, 0], ["Zr", "2g", 0, 0, 0.3295], ["Ru", "1d", 0.5, 0.5, 0.5], ["Ru", "2h", 0.5, 0.5, 0.169]], "relaxed_in": "r²SCAN", "starting_structure": "a calculated one from the Open Quantum Materials Database", "slab": {"atoms": 12, "thickness_A": 19.4, "surface_cell": {"a": 3.24, "b": 3.24, "gamma": 90.0}}}, "values": {"mean_surface_energy_J_per_m2": 2.37, "work_function_eV": [2.98, 3.96], "mean_tensile_surface_stress_averaged_over_directions_N_per_m": 0.7, "outer_atoms_move_out_from_slab_middle_A": [{"Sc": -0.08}, {"Ru": -0.22}]}, "ground_state": {"method": "r²SCAN", "program": "dft", "energy_above_hull_meV_per_atom": 8, "magnetic_order": "none"}, "notes_on_the_results": {"notes": ["The remaining notes are on the crystal's structure and ground state.", "The crystal lies 8 meV per atom above another structure of this formula, one from Alexandria in space group P-3m1."]}, "run_times": {"this_property": ["The learned potential PET-OMat, first guess at the structure, which DFT may not use (6 atoms): 9 s on 4 vCPUs (Intel Xeon).", "The learned potential PET-OMat, screening and relaxations of candidate slabs, 3 runs (at most 112 atoms): from 28 s (1 face) to 2.6 min (14 faces) on 16 vCPUs (AMD EPYC), summing to 4.3 min.", "r²SCAN relaxation in a fixed cell, 4 runs (cell with vacuum): from 19 s (12 atoms, 144 k-points, 4 steps) to 52 s (60 atoms, 24 k-points, 5 steps) on 16 vCPUs, summing to 2.6 min.", "r²SCAN single point, 4 runs: from 17 s (12 atoms, 1,080 k-points) to 76 s (60 atoms, 54 k-points, cell with vacuum) on 16 vCPUs (AMD EPYC), summing to 3.1 min.", "r²SCAN single point, 4 runs: from 46 s (6 atoms, 2,023 k-points) to 2.2 min (12 atoms, 289 k-points, cell with vacuum) on 4 vCPUs (Intel Xeon), summing to 5.9 min.", "Together these used 3.1 vCPU-hours.", "These runs were for 4 cuts of its faces together."]}}